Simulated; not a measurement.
{"formula": "TlCu2TaS4", "space_group": "Ama2", "property": "band gap", "method": {"name": "HSE06, without phonons or spin–orbit coupling, but for the values that name the coupling", "program": "dft", "known_error": "In our tests on 56 compounds of Tl, Pb or Bi, HSE06 without spin–orbit coupling missed the measured gap by 0.5 eV on average, and was usually too wide."}, "notes": ["HSE06's band edges were sought on its k-mesh, at points where the ground state's bands lie at or near their edges, and where its own levels pointed to a narrower gap. So a place that symmetry doesn't fix is usually taken from those bands, and is only rough.", "The change that spin–orbit coupling makes to the gap is from HSE06 made self-consistent with it.", "In our tests on 16 gaps under 4 eV, HSE06 with the coupling was 0.2 eV narrower than measured on average, and it can be 1 eV narrower in an ionic crystal.", "Coordinates of k are in the reciprocal axes of the conventional cell."], "structure": {"cell": {"a": 7.418, "b": 18.394, "c": 5.521}, "sites": [["Tl", "4b", 0.25, 0.1815, 0], ["Cu", "4a", 0, 0, 0.2263], ["Cu", "4b", 0.25, 0.394, 0.2082], ["Ta", "4b", 0.25, 0.3885, 0.7078], ["S", "4b", 0.25, 0.2909, 0.4538], ["S", "4b", 0.25, 0.493, 0.4713], ["S", "8c", 0, 0.394, 0.9524]], "relaxed_in": "r²SCAN", "starting_structure": "a calculated one from the Materials Project"}, "values": {"band_gap_eV": 2.75, "gap_type": "indirect", "valence_top_at": "zone-boundary point k = (0, 1, 0)", "conduction_bottom_at": "zone-boundary point k = (0, 0.5, 0.5)", "least_direct_gap_eV": 2.78, "least_direct_gap_at": "near k = (0, 0.7, 0)", "band_gap_with_spin_orbit_eV": 2.46, "gap_type_with_spin_orbit": "indirect, but nearly direct", "least_direct_gap_with_spin_orbit_eV": 2.48}, "ground_state": {"method": "r²SCAN", "program": "dft", "energy_above_hull_meV_per_atom": 0, "band_gap_eV": 1.99, "band_gap_with_spin_orbit_eV": 1.72, "magnetic_order": "none"}, "run_times": {"this_property": ["HSE06 single point with band energies, 2 runs (16 atoms, bands at 4 k-points): 37 s (15 k-points) and 62 s (36 k-points) on 16 vCPUs (AMD EPYC).", "HSE06+SOC single point with band energies (16 atoms, 15 k-points, bands at 4 k-points): 2.9 min on 32 vCPUs (AMD EPYC).", "Together these used 2.0 vCPU-hours."]}}